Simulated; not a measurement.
{"formula": "KBi4F13", "space_group": "I-4", "property": "point defect", "of": {"defect": "F vacancy", "site": ["F", "2c", 0, 0.5, 0.25]}, "method": {"name": "HSE06 supercell at one k-point, with the atoms held where r²SCAN left them after a search in PBEsol, and corrected for its size", "program": "VASP 6.6.1, with our DFT code for the band gap and the permittivities, and pydefect 0.10.1 for the correction", "known_error": "Seven anion vacancies' levels were 0.5 eV from measured ones on average."}, "notes": ["A charge more negative than −1 would be unusual for this defect, and isn't counted.", "In such a compound of Bi, HSE06's gap may be too wide as well as too narrow, and the levels' depths err with it.", "The remaining notes are on the crystal's structure and ground state.", "Without spin–orbit coupling, the gap in r²SCAN of a compound of Pb, Bi or Po can be far wider than the real one, as it is in PbTe and Bi₂Te₃.", "With spin–orbit coupling a gap in r²SCAN is usually too narrow, so it needn't be nearer the real one than the gap without."], "caution": "Some of these results are doubtful; see the notes after them.", "values": {"host_band_gap_eV": 6.61, "stable_charges": null, "transition_levels": [{"charges": "+1/-1", "above_valence_band_eV": null, "below_conduction_band_eV": null}]}, "structure": {"cell": {"a": 9.131, "c": 6.227}, "sites": [["K", "2a", 0, 0, 0], ["Bi", "8g", 0.0552, 0.2998, 0.5072], ["F", "2c", 0, 0.5, 0.25], ["F", "8g", 0.0636, 0.3579, 0.893], ["F", "8g", 0.0879, 0.8561, 0.6723], ["F", "8g", 0.118, 0.7664, 0.2759]], "relaxed_in": "r²SCAN", "starting_structure": "a guess, made by putting other elements into another crystal's structure, and relaxing or resizing it with learned potentials"}, "ground_state": {"method": "r²SCAN", "program": "our DFT code", "energy_above_hull_meV_per_atom": 0, "magnetic_order": "none"}, "notes_on_the_results": {"notes": ["Charges from +1 to −3 were calculated, in a supercell of 72 atoms whose images lie 11.1 Å apart. There, at one mean-value k-point, away from Γ, VASP relaxed 13 defect structures with PBEsol, and then, with r²SCAN, the best at each charge that the defect held. A relaxation stops, often at its first step in the second functional, once it is predicted to gain under 4 meV more in the first or 8 meV in the second, and that gain is counted. One that runs out of steps may have up to 50 meV left. The size correction (after Kumagai and Oba) uses a static permittivity of 19 to 31 by axis. Of three sites it is on the one that is lowest at a charge of +1, by 0.05 and 0.18 eV in PBEsol. Its other charges were started only there, and on another site its levels may differ. Of the four sites that F has, only three were calculated.", "VASP then ran HSE06 on five of the defect's structures and on the perfect cell, with the atoms held. Those are the states that were stable in r²SCAN or might become so, and the hybrid hasn't tested any other charge. The valence-band top is the perfect cell's highest level, moved by r²SCAN's step from its k-point to the true top, and the gap of 6.6 eV is HSE06's by our DFT code. These values leave out spin–orbit coupling, which narrows the ground state's gap by 0.80 eV.", "The study in r²SCAN has these doubts. At a charge of −1, but for the move of the conduction-band bottom to HSE06's, electrons are bound hardly more deeply than in the perfect crystal, if at all, and may lie on the host. So that charge isn't counted. At a charge of −3, but for the move of the conduction-band bottom to HSE06's, electrons are bound hardly more deeply than in the perfect crystal, if at all, and may lie on the host. So that charge isn't counted. A separate search, for the crystal's doping limits, found this defect lower, with a formation energy at the valence-band top of −4.28 eV at a charge of +2 and 6.26 eV at −1, though perhaps on another site. So a stable charge or a level may be missing or wrong here. Whether a charge more negative than +1 is stable isn't known, since that turns on an energy that this method can't give. The hybrid ran only on its structures, so a level beside a charge of −1 and −3 isn't settled here either.", "As the Fermi level rises through the gap, the defect's charge seems to go from +1 to −1, then −3. (+1/−1) isn't settled, and came out 5.02 eV above the valence-band top and 1.58 eV below the conduction-band bottom. It takes more than one electron at once (negative U), and there the charge 0 lies 0.49 eV higher. (−1/−3) isn't settled, and came out 5.26 eV above the valence-band top and 1.34 eV below the conduction-band bottom. It takes more than one electron at once (negative U), and there the charge −2 lies 0.26 eV higher.", "Counting from the valence-band top, the study from r²SCAN's energies, in the same gap, has (+1/−1) at 4.96 eV; (−1/−3) at 5.30 eV. Not all of that study's levels are settled.", "At a charge of +1, its 4 nearest Bi (at first 2.48 Å away) move about 0.1 Å outwards, and its 8 nearest F (at first 2.64 to 2.67 Å away) move by up to 0.5 Å inwards. At a charge of −1, its 4 nearest Bi (at first 2.48 Å away) move about 0.2 Å inwards, and its 8 nearest F (at first 2.64 to 2.67 Å away) move about 0.05 Å outwards. At a charge of −3, its 4 nearest Bi (at first 2.48 Å away) move by 0.2 to 0.7 Å inwards, and its 8 nearest F (at first 2.64 to 2.67 Å away) move by up to 0.7 Å outwards and 0.2 Å inwards.", "At a charge of −3 the defect has more electrons than its kind usually holds. The extra electrons may be trapped on the host's atoms beside it, and no run shows whether they would be lower if trapped far away."]}, "run_times": {"this_property": ["Our DFT code, HSE06 single point with band energies (18 atoms, 3×3×3 k-mesh, bands at 3 k-points): 64 s on 16 vCPUs (Intel Xeon).", "Our DFT code, r²SCAN single point with band energies (18 atoms, 5×5×5 k-mesh, bands at 4 k-points): 26 s on 4 vCPUs (Intel Xeon).", "Our DFT code, r²SCAN DFPT Γ-point phonons, permittivity and Born charges with their ground state (18 atoms, 32 k-points, further k-points of its own for the field's response): 33 s on 16 vCPUs (AMD EPYC).", "pydefect, finite-size charge corrections, 18 runs: 1 to 3 s each on 4 vCPUs (AMD EPYC), summing to 34 s.", "Its runs, timed or not, include those on the perfect crystal, and the semilocal search for the defect's structures."]}}